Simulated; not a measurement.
{"formula": "La3CoWO6S3", "space_group": "P6_3/m", "property": "spin–orbit splittings at the band edges", "method": {"name": "r²SCAN with spin–orbit coupling", "program": "dft", "known_error": "In our tests on 11 semiconductors with no atom heavier than tellurium, r²SCAN's split-off energies were typically 5% under the measured ones (in Carrier and Wei, arXiv:cond-mat/0403409), while its gaps are usually too narrow, and its spin splittings have had only one test against measurement (Sakano et al., arXiv:1205.3005)."}, "notes": ["The bands, and so the gap, were made self-consistent with spin–orbit coupling, with no atom moved.", "The crystal has an inversion, which with time reversal keeps every level twofold, so no band's spins are split.", "Coordinates of k are in the reciprocal axes of the conventional cell.", "The remaining notes are on the crystal's structure and ground state.", "The gap in r²SCAN is typically 20 to 30% too narrow, by our tests."], "values": {"r²SCAN_gap_without_the_coupling_eV": 1.27, "r²SCAN_gap_with_the_coupling_eV": 1.27, "valence_top_at": "Γ", "conduction_bottom_at": "near k = (0.5, 0, 0.26)", "valence_spin_splitting_meV": 0, "valence_spin_splitting_coefficient_α_eV_Å": 0, "conduction_spin_splitting_meV": 0, "conduction_spin_splitting_coefficient_α_eV_Å": 0}, "structure": {"cell": {"a": 9.385, "c": 5.539}, "sites": [["La", "6h", 0.4055, 0.09, 0.25], ["Co", "2b", 0, 0, 0], ["W", "2c", "1/3", "2/3", 0.25], ["O", "12i", 0.1626, 0.5265, 0.0259], ["S", "6h", 0.0441, 0.8318, 0.25]], "relaxed_in": "r²SCAN", "starting_structure": "a calculated one from the Alexandria database"}, "ground_state": {"method": "r²SCAN", "program": "dft", "energy_above_hull_meV_per_atom": 0, "magnetic_order": "none"}, "notes_on_the_results": {"notes": ["Without the coupling, neither edge is a threefold level that lies clear of the other bands, so no split-off energy is given."]}, "run_times": {"this_property": ["r²SCAN+SOC single point with band energies (28 atoms, 36 k-points, with a search for the band edges over many further k-points): 26 s on 16 vCPUs (AMD EPYC)."]}}